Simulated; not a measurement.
{"formula": "NaTeF5", "space_group": "Pnma", "property": "phonon spectrum", "method": {"name": "harmonic phonons by finite displacements in r²SCAN", "program": "Our DFT code for the forces and phonopy 4.13 for the interpolation, with our own scripts for the force constants and sums", "known_error": "In our tests of r²SCAN, 11 of 136 crystals with a measured structure had an imaginary mode, and in 7 crystals whose lowest mode was at 20i to 73i cm⁻¹, VASP's lay within 9 cm⁻¹ of it."}, "notes": ["The LO–TO splitting is from Born charges and ε∞ found by perturbation theory in our DFT code with r²SCAN.", "The optical frequencies at Γ are without the shift of the longitudinal modes.", "The zone's boundary is listed only where a wave doubles the cell.", "A negative frequency is an imaginary one.", "Wavevectors q are in the reciprocal axes of the conventional cell.", "The values leave out spin–orbit coupling.", "The remaining notes are on the crystal's structure and ground state.", "The gap of a halide in r²SCAN is typically 25 to 35% too narrow, by our tests.", "With spin–orbit coupling a gap in r²SCAN is usually too narrow, so it needn't be nearer the real one than the gap without."], "caution": "Some of these results are doubtful; see the notes after them.", "structure": {"cell": {"a": 10.177, "b": 5.88, "c": 7.123}, "sites": [["Na", "4c", 0.0022, 0.25, 0.1802], ["Te", "4c", 0.2355, 0.25, 0.6502], ["F", "4c", 0.1928, 0.25, 0.39], ["F", "8d", 0.0991, 0.0167, 0.645], ["F", "8d", 0.1351, 0.5236, 0.0486]], "relaxed_in": "r²SCAN", "starting_structure": "a measured one from the Crystallography Open Database"}, "values": {"has_imaginary_modes": null, "highest_frequency_cm-1": 627, "optical_frequencies_at_gamma_cm-1": [1, 12, 20, 41, 44, 51, 59, 61, 61, 62, 65, 76, 79, 98, 100, 101, 104, 106, 112, 116, 123, 124, 130, 130, 144, 145, 148, 152, 162, 163, 171, 180, 181, 181, 183, 194, 201, 208, 209, 212, 213, 214, 236, 236, 242, 246, 248, 248, 257, 283, 295, 316, 325, 338, 342, 344, 348, 354, 356, 357, 366, 426, 435, 449, 449, 465, 470, 471, 507, 507, 512, 518, 524, 525, 529, 538, 568, 604, 605, 616, 626], "highest_longitudinal_frequency_at_gamma_cm-1": 627, "frequencies_at_zone_boundary_cm-1": {"q = (1/2, 0, 1/2)": [-1, -1, 33, 33, 34, 34, 46, 46, 46, 46, 52, 52, 73, 73, 79, 79, 92, 92, 99, 99, 99, 99, 109, 109, 135, 135, 144, 144, 148, 148, 153, 153, 175, 175, 178, 178, 189, 189, 202, 202, 203, 203, 207, 207, 236, 236, 241, 241, 243, 243, 246, 246, 306, 306, 322, 322, 342, 342, 344, 344, 358, 358, 363, 363, 431, 431, 457, 457, 472, 472, 495, 495, 508, 508, 519, 519, 532, 532, 547, 547, 618, 618, 622, 622], "q = (1/2, 0, 0)": [6, 6, 31, 31, 32, 32, 40, 40, 50, 50, 52, 52, 66, 66, 87, 87, 92, 92, 95, 95, 109, 109, 116, 116, 135, 135, 142, 142, 145, 145, 155, 155, 172, 172, 182, 182, 191, 191, 195, 195, 204, 204, 215, 215, 236, 236, 238, 238, 248, 248, 251, 251, 290, 290, 322, 322, 342, 342, 344, 344, 357, 357, 362, 362, 430, 430, 458, 458, 459, 459, 507, 507, 511, 511, 522, 522, 530, 530, 573, 573, 604, 604, 625, 625], "q = (0, 0, 1/2)": [7, 7, 27, 27, 33, 33, 41, 41, 54, 54, 60, 60, 62, 62, 73, 73, 90, 90, 99, 99, 105, 105, 124, 124, 125, 125, 138, 138, 155, 155, 159, 159, 167, 167, 182, 182, 183, 183, 194, 194, 212, 212, 214, 214, 228, 228, 236, 236, 244, 244, 253, 253, 304, 304, 329, 329, 338, 338, 347, 347, 357, 357, 363, 363, 430, 430, 457, 457, 459, 459, 497, 497, 508, 508, 520, 520, 529, 529, 550, 550, 617, 617, 623, 623], "q = (0, 1/2, 1/2)": [36, 36, 42, 42, 47, 47, 60, 60, 64, 64, 64, 64, 76, 76, 76, 76, 86, 86, 89, 89, 109, 109, 125, 125, 134, 134, 142, 142, 157, 157, 161, 161, 164, 164, 169, 169, 173, 173, 204, 204, 209, 209, 214, 214, 231, 231, 232, 232, 239, 239, 251, 251, 294, 294, 309, 309, 346, 346, 350, 350, 357, 357, 361, 361, 445, 445, 455, 455, 466, 466, 487, 487, 517, 517, 524, 524, 537, 537, 547, 547, 614, 614, 618, 618], "q = (0, 1/2, 0)": [37, 37, 46, 46, 47, 47, 54, 54, 59, 59, 72, 72, 74, 74, 76, 76, 90, 90, 101, 101, 102, 102, 118, 118, 126, 126, 140, 140, 157, 157, 160, 160, 167, 167, 169, 169, 173, 173, 203, 203, 207, 207, 215, 215, 231, 231, 236, 236, 237, 237, 253, 253, 299, 299, 307, 307, 345, 345, 350, 350, 356, 356, 361, 361, 439, 439, 457, 457, 475, 475, 494, 494, 516, 516, 519, 519, 543, 543, 568, 568, 610, 610, 610, 610], "q = (1/2, 1/2, 0)": [39, 39, 39, 39, 57, 57, 57, 57, 66, 66, 66, 66, 70, 70, 70, 70, 98, 98, 98, 98, 106, 106, 106, 106, 138, 138, 138, 138, 159, 159, 159, 159, 163, 163, 163, 163, 191, 191, 191, 191, 210, 210, 210, 210, 232, 232, 232, 232, 247, 247, 247, 247, 303, 303, 303, 303, 347, 347, 347, 347, 358, 358, 358, 358, 445, 445, 445, 445, 487, 487, 487, 487, 517, 517, 517, 517, 556, 556, 556, 556, 610, 610, 610, 610], "q = (1/2, 1/2, 1/2)": [44, 44, 44, 44, 56, 56, 56, 56, 62, 62, 62, 62, 70, 70, 70, 70, 91, 91, 91, 91, 118, 118, 118, 118, 137, 137, 137, 137, 158, 158, 158, 158, 163, 163, 163, 163, 191, 191, 191, 191, 210, 210, 210, 210, 233, 233, 233, 233, 245, 245, 245, 245, 301, 301, 301, 301, 348, 348, 348, 348, 358, 358, 358, 358, 445, 445, 445, 445, 482, 482, 482, 482, 521, 521, 521, 521, 542, 542, 542, 542, 616, 616, 616, 616]}, "dispersion_cm-1": {"(ζ, 0, 0)": {"ζ = 0": [0, 0, 0, 1, 12, 20, 41, 44, 51, 59, 61, 61, 62, 66, 76, 79, 98, 101, 101, 104, 106, 112, 116, 123, 124, 130, 142, 144, 145, 148, 152, 162, 163, 180, 181, 181, 183, 183, 194, 201, 208, 209, 213, 214, 231, 236, 241, 242, 246, 248, 248, 257, 283, 295, 323, 325, 337, 342, 344, 348, 354, 357, 359, 366, 426, 435, 449, 449, 465, 471, 507, 507, 507, 512, 518, 524, 525, 538, 568, 576, 604, 605, 625, 626], "ζ = 1/4*": [-10, 16, 17, 20, 25, 27, 36, 45, 47, 52, 56, 62, 64, 71, 78, 81, 95, 96, 99, 102, 107, 110, 115, 121, 128, 134, 141, 143, 146, 147, 151, 160, 166, 179, 180, 183, 184, 186, 199, 200, 204, 206, 208, 225, 226, 237, 240, 245, 246, 247, 248, 256, 285, 294, 322, 324, 339, 342, 344, 347, 355, 359, 359, 365, 427, 433, 452, 452, 463, 467, 507, 507, 509, 512, 519, 524, 526, 535, 570, 575, 604, 605, 625, 626], "ζ = 1/2": [6, 6, 31, 31, 32, 32, 40, 40, 50, 50, 52, 52, 66, 66, 87, 87, 92, 92, 95, 95, 109, 109, 116, 116, 135, 135, 142, 142, 145, 145, 155, 155, 172, 172, 182, 182, 191, 191, 195, 195, 204, 204, 215, 215, 236, 236, 238, 238, 248, 248, 251, 251, 290, 290, 322, 322, 342, 342, 344, 344, 357, 357, 362, 362, 430, 430, 458, 458, 459, 459, 507, 507, 511, 511, 522, 522, 530, 530, 573, 573, 604, 604, 625, 625]}, "(0, ζ, 0)": {"ζ = 0": [0, 0, 0, 1, 13, 20, 41, 44, 51, 59, 61, 61, 62, 65, 76, 79, 98, 100, 101, 104, 106, 112, 116, 123, 124, 130, 130, 144, 147, 148, 152, 162, 163, 171, 180, 181, 181, 183, 194, 201, 209, 209, 212, 214, 231, 236, 236, 242, 246, 248, 248, 257, 283, 295, 316, 325, 337, 344, 348, 352, 354, 356, 357, 366, 435, 449, 449, 465, 465, 470, 471, 507, 512, 518, 524, 525, 529, 538, 568, 585, 604, 605, 616, 626], "ζ = 1/24*": [-4, 2, 8, 10, 14, 20, 41, 44, 51, 59, 61, 62, 63, 65, 76, 78, 96, 100, 101, 104, 105, 112, 116, 123, 124, 130, 130, 144, 147, 148, 152, 162, 163, 170, 178, 180, 184, 185, 194, 202, 205, 212, 213, 215, 231, 236, 236, 243, 246, 247, 249, 257, 283, 295, 316, 325, 338, 344, 348, 352, 354, 356, 357, 366, 435, 447, 452, 464, 465, 470, 472, 507, 513, 519, 524, 524, 530, 538, 568, 585, 604, 605, 615, 625], "ζ = 1/4*": [17, 29, 30, 35, 41, 43, 43, 57, 58, 59, 66, 70, 70, 71, 74, 75, 88, 88, 101, 102, 106, 111, 112, 114, 124, 129, 137, 141, 150, 151, 155, 162, 167, 169, 169, 172, 186, 195, 198, 199, 201, 208, 210, 215, 232, 233, 235, 236, 244, 247, 250, 251, 292, 295, 313, 314, 345, 346, 348, 350, 355, 358, 359, 362, 436, 441, 460, 461, 470, 473, 475, 505, 515, 516, 521, 525, 532, 548, 560, 581, 605, 606, 614, 620], "ζ = 1/2": [37, 37, 46, 46, 47, 47, 54, 54, 59, 59, 72, 72, 74, 74, 76, 76, 90, 90, 101, 101, 102, 102, 118, 118, 126, 126, 140, 140, 157, 157, 160, 160, 167, 167, 169, 169, 173, 173, 203, 203, 207, 207, 215, 215, 231, 231, 236, 236, 237, 237, 253, 253, 299, 299, 307, 307, 345, 345, 350, 350, 356, 356, 361, 361, 439, 439, 457, 457, 475, 475, 494, 494, 516, 516, 519, 519, 543, 543, 568, 568, 610, 610, 610, 610]}, "(0, 0, ζ)": {"ζ = 0": [0, 0, 0, 1, 12, 20, 41, 44, 51, 59, 61, 62, 62, 65, 76, 79, 98, 100, 101, 104, 106, 112, 116, 124, 126, 130, 130, 145, 148, 152, 162, 163, 167, 171, 180, 181, 182, 183, 195, 201, 208, 209, 212, 213, 214, 236, 236, 242, 246, 248, 249, 257, 283, 316, 325, 330, 337, 342, 344, 348, 356, 357, 362, 366, 426, 435, 449, 454, 465, 470, 471, 507, 507, 512, 518, 524, 525, 529, 548, 568, 605, 616, 626, 627], "ζ = 1/4*": [6, 6, 17, 22, 24, 29, 37, 39, 55, 55, 59, 59, 61, 66, 75, 84, 88, 92, 98, 103, 109, 111, 116, 124, 126, 129, 132, 143, 149, 155, 161, 162, 167, 169, 181, 182, 182, 184, 194, 198, 210, 211, 213, 214, 217, 234, 238, 240, 242, 246, 249, 256, 292, 313, 327, 330, 338, 340, 346, 348, 355, 360, 360, 365, 428, 433, 452, 454, 463, 467, 482, 507, 507, 508, 518, 523, 526, 529, 546, 562, 610, 617, 624, 626], "ζ = 1/2": [7, 7, 27, 27, 33, 33, 41, 41, 54, 54, 60, 60, 62, 62, 73, 73, 90, 90, 99, 99, 105, 105, 124, 124, 125, 125, 138, 138, 155, 155, 159, 159, 167, 167, 182, 182, 183, 183, 194, 194, 212, 212, 214, 214, 228, 228, 236, 236, 244, 244, 253, 253, 304, 304, 329, 329, 338, 338, 347, 347, 357, 357, 363, 363, 430, 430, 457, 457, 459, 459, 497, 497, 508, 508, 520, 520, 529, 529, 550, 550, 617, 617, 623, 623]}}, "density_of_states": {"bin_width_cm-1": 40, "percent_of_modes": [5, 14, 9, 9, 10, 10, 5, 4, 8, 2, 1, 6, 5, 6, 1, 5], "percent_imaginary": 0.1}, "mean_frequency_cm-1": null, "zero_point_energy_meV_per_atom": null, "vibrational_entropy_J_per_K_mol_atoms": null, "isochoric_heat_capacity_J_per_K_mol_atoms": null}, "ground_state": {"method": "r²SCAN", "program": "our DFT code", "energy_above_hull_meV_per_atom": 0, "magnetic_order": "none"}, "notes_on_the_results": {"notes": ["The force constants are from frozen waves at 8 distinct wavevectors, on a superlattice that is at least 11 Å across. One more wave was calculated, where the interpolation was imaginary. One further wave was calculated apart, and the interpolation doesn't use it.", "It isn't settled whether any mode is imaginary. The lowest calculated mode is 9i cm⁻¹ at q = (1/3, 0, 0). That mode's stiffness is within the calculation's noise of zero. It has 72% of its kinetic energy on F and 26% on Te. F moves furthest.", "The sums over the modes don't count as values, since they need every mode to be real, which is in doubt. With every imaginary mode taken as a real one of the same size, the sums over the zone give a mean frequency of 256 cm⁻¹, a zero-point energy of 47.6 meV per atom, and at 298 K an entropy of 29.3 and a heat capacity of 21.2 J/(K·mol of atoms). The lowest gap in the spectrum runs from 257 to 283 cm⁻¹.", "The dispersion's lines are in the reciprocal axes of the conventional cell, and run from Γ up to the wave that doubles the primitive cell. A point with * is interpolated, which is least sure for the lowest branches, and can make a real mode imaginary. At ζ = 0 the longitudinal modes have their shift for that direction. A mode with * that lies below the lowest calculated one may be the interpolation's own error. Here the interpolation may well make the lowest modes too soft."]}, "run_times": {"this_property": ["Our DFT code, r²SCAN single point, 3 runs (28 atoms): from 21 s (24 k-points) to 26 s (32 k-points) on 4 vCPUs (AMD EPYC), summing to 71 s.", "Our DFT code, r²SCAN single point, 179 runs: from 9 s (28 atoms, 32 k-points) to 43 s (84 atoms, 12 k-points) on 16 vCPUs (AMD EPYC), summing to 63 min.", "Our DFT code, r²SCAN DFPT permittivity and Born charges with their ground state (28 atoms, 24 k-points, further k-points of its own for the field's response): 15 s on 16 vCPUs (AMD EPYC).", "phonopy, phonon spectrum and thermal properties from given force constants (28 atoms): 6 s on 4 vCPUs (AMD EPYC).", "phonopy, phonon density of states from given force constants (28 atoms): 3 s on 4 vCPUs (AMD EPYC).", "phonopy, phonon dispersion from given force constants (28 atoms): 2 s on 4 vCPUs (AMD EPYC).", "Together these used 17 vCPU-hours."]}}